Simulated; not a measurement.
{"formula": "PtCrTe4", "space_group": "P2/m", "property": "orbital make-up of the electronic states", "method": {"name": "r²SCAN+rVV10, with Löwdin's projections of the states", "program": "our DFT code", "known_error": "In our tests on 61 crystals, our DFT code and VASP agreed within 0.05 eV on a centre and 1 point on a share nine times in ten, but another choice of orbitals often changes a share by 10 to 60% of itself, and typically moves a centre by 0.1 eV, or by 0.3 for an early metal's d and 0.7 for a metal's p."}, "notes": ["Our DFT code projects the states on free atoms' orbitals, made orthogonal by Löwdin's method, and our own script averages over energy, so counts and shares are approximate.", "A shell's centre is the mean energy of the middle 80% of its filled states, over all its element's atoms, and its marks are the means around their 10% and 90% points. Its count includes its share of the bonds, so a formally empty shell has one too.", "Energies are from the Fermi level, and states are counted down to −12 eV, or −17 for Cr 3d, Te 5s and Te 5p. A shell may have gaps between its marks, so its centre is a mean and needn't be a level. Weight in a distant band can pull a mark far out, and the centre too.", "Densities of states are of both spins, and are converged to about 5%, except beside narrow peaks and in dips. Those at the Fermi level are averaged over about 0.1 eV, so beside a steep edge they take in its tail.", "The rest of the states lies in shells that aren't named, such as most elements' outer s, or in no orbital, as between the atoms. Most metals' empty p shells aren't projected on, so their neighbours' counts and shares take in part of that weight.", "These states are calculated without spin–orbit coupling, which would split Pt 5d and Te 5p.", "The remaining notes are on the crystal's structure and ground state.", "r²SCAN+rVV10 can give a metal moments that are too large, or that the real one lacks, and can choose the wrong order."], "structure": {"cell": {"a": 5.598, "b": 4.005, "c": 6.867, "beta": 90.63}, "sites": [["Pt", "1a", 0, 0, 0], ["Cr", "1f", 0, 0.5, 0.5], ["Te", "2m", 0.2594, 0, 0.6679], ["Te", "2n", 0.2495, 0.5, 0.1653]], "relaxed_in": "r²SCAN+rVV10", "starting_structure": "a calculated one from the Alexandria database"}, "values": {"filled_shells": {"Pt 5d": {"electrons_per_atom": 8.9, "centre_eV": -3.89, "lower_mark_eV": -5.6, "upper_mark_eV": -1.9}, "Cr 3d": {"electrons_per_atom": 4.9, "centre_eV": -1.97, "lower_mark_eV": -4.2, "upper_mark_eV": -0.9}, "Te 5s": {"electrons_per_atom": 1.9, "centre_eV": -11.34, "lower_mark_eV": -12.5, "upper_mark_eV": -7.2}, "Te 5p": {"electrons_per_atom": 4.2, "centre_eV": -2.97, "lower_mark_eV": -5.5, "upper_mark_eV": -0.7}}, "states_at_the_fermi_level_per_eV_per_atom": 0.32, "mean_states_per_eV_per_atom_in_ranges_from_the_fermi_level": {"−1.5 to 0 eV": 0.73, "−0.3 to 0 eV": 0.43, "0 to 0.3 eV": 0.27, "0 to 1.5 eV": 0.34}, "shares_at_the_fermi_level_percent": {"Te 5p": 79, "Cr 3d": 9, "Pt 5d": 6, "Te 5s": 2, "the rest": 4}, "states_at_the_fermi_level_per_eV_per_atom_of_its_element": {"Pt 5d": 0.12, "Cr 3d": 0.17, "Te 5s": 0.009, "Te 5p": 0.38}}, "ground_state": {"method": "r²SCAN+rVV10", "program": "our DFT code", "energy_above_hull_meV_per_atom": 10, "magnetic_order": "antiferromagnetic"}, "notes_on_the_results": {"notes": ["Within 1.5 eV of the Fermi level the density of states, per eV and atom and averaged over about 0.1 eV, is highest (1.15) at the lower end of that range. Within 1.5 eV of the Fermi level it is lowest (0.11) at +0.60 eV.", "The remaining notes are on the crystal's structure and ground state.", "Spin–orbit coupling takes the ground state's density of states at the Fermi level from 0.32 to 0.25 per eV per atom."]}, "run_times": {"this_property": ["Our DFT code, r²SCAN+rVV10 single point with density of states (12 atoms, 144 k-points, 1,024-point k-mesh for the density of states, spin-polarised): 2.7 min on 16 vCPUs (AMD EPYC)."]}}